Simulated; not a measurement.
{"formula": "ScZrFeCo", "space_group": "F-43m", "property": "plasma frequency and Fermi velocity", "method": {"name": "r²SCAN", "program": "The DFT code and BoltzTraP2 26.3.1", "known_error": "In our tests on 28 metals, its plasma frequencies missed the measured ones by 13% in the median and were mostly too high, most of all in the magnets Fe and FeSn, at 1.7 and 2.6 times the measured."}, "notes": ["BoltzTraP2 interpolated the bands from 168 irreducible k-points. The sums over the Fermi surface are at 300 K, without spin–orbit coupling, averaged over magnetic domains. The plasma frequency is Drude's, unscreened. All electrons are taken to have one mean free path λ, which isn't calculated. Correlations that make electrons heavier are left out.", "These are the figures of the magnetic order that is given, and can change much with that order.", "The remaining notes are on the crystal's structure and ground state.", "r²SCAN puts the magnetic metals Cr, Fe and Co too low in energy beside many of their compounds, so one that has been made can seem unstable, most of all where that element is among its competing phases.", "r²SCAN can give a metal moments that are too large, or that the real one lacks, and can choose the wrong order."], "caution": "The crystal's structure or ground state is in some doubt; see the notes after the results.", "structure": {"cell": {"a": 6.327}, "sites": [["Sc", "4a", 0, 0, 0], ["Zr", "4b", 0.5, 0.5, 0.5], ["Fe", "4c", 0.25, 0.25, 0.25], ["Co", "4d", 0.75, 0.75, 0.75]], "relaxed_in": "r²SCAN", "starting_structure": "a calculated one from the Alexandria database"}, "values": {"plasma_frequency_eV": 3.48, "rms_fermi_velocity_1e5_m_per_s": 4.69, "resistivity_times_mean_free_path_1e-16_ohm_m2": 19.9}, "ground_state": {"method": "r²SCAN", "program": "dft", "energy_above_hull_meV_per_atom": 99, "magnetic_order": "antiferromagnetic"}, "notes_on_the_results": {"notes": ["On their own k-mesh, these sums have 0.33 states per eV and atom at the Fermi level.", "The remaining notes are on the crystal's structure and ground state.", "In its magnetic order, a distortion strains the crystal by up to 1.3%, which is averaged out in the structure that is given."]}, "run_times": {"this_property": ["r²SCAN single point with band energies, 3 runs (8 atoms, 720 k-points, spin-polarised): from 15 s (bands at 168 k-points) to 91 s (bands at 320 k-points) on 16 vCPUs, summing to 2.4 min.", "BoltzTraP2, band interpolation and Boltzmann transport, 2 runs (8 atoms, 10 bands): 4 s (72 irreducible k-points) and 4 s (168 irreducible k-points) on 4 vCPUs (Intel Xeon).", "Together these used 38 vCPU-minutes."]}}